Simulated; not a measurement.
{"formula": "Cs2TlMoF6", "space_group": "Fm-3m", "property": "Bader charges", "method": {"name": "r²SCAN+U (U = 2.7 eV on Mo), with Bader's analysis of the density", "program": "our DFT code", "known_error": "In our tests on over 100 crystals, our DFT code's and VASP's mean charges of an element differed by 0.01 e in the median, and by about 0.3 e at most, in perchlorates, where our DFT code's match a calculation with all the electrons."}, "notes": ["A Bader charge is not an oxidation state: in a salt it's usually smaller, and in an alloy it also counts how the atoms share the space.", "Our own script averages the atoms' charges, and gives any maximum of the density on a bond between two like atoms of a non-metal or metalloid to those atoms.", "The values leave out spin–orbit coupling.", "The remaining notes are on the crystal's structure and ground state.", "The gap in r²SCAN+U may be too narrow, but a U on Mo or W can also open a gap in a crystal that is really a metal.", "r²SCAN+U can choose the wrong magnetic order, or give one to a crystal that really has none."], "caution": "The crystal's structure or ground state is in some doubt; see the notes after the results.", "structure": {"cell": {"a": 9.421}, "sites": [["Cs", "8c", 0.25, 0.25, 0.25], ["Tl", "4a", 0, 0, 0], ["Mo", "4b", 0.5, 0.5, 0.5], ["F", "24e", 0.2808, 0, 0]], "relaxed_in": "r²SCAN+U (U = 2.7 eV on Mo)", "starting_structure": "a measured one from the Crystallography Open Database"}, "values": {"mean_charges_e": {"Cs": 0.92, "Tl": 0.89, "Mo": 2.14, "F": -0.81}, "mean_basin_volumes_Å3": {"Cs": 36.4, "Tl": 26.8, "Mo": 12.5, "F": 16.2}}, "ground_state": {"method": "r²SCAN+U", "program": "our DFT code", "energy_above_hull_meV_per_atom": 0, "magnetic_order": "ferromagnetic", "kind_of_order_is_decided_in_this_method": false}, "notes_on_the_results": {"notes": ["The remaining notes are on the crystal's structure and ground state.", "The magnetic order is undecided, since the lowest states are too close to rank with confidence.", "The gap depends on the order: in r²SCAN+U and on the same k-points, another state, with opposed spins and no net moment, has a gap that is 0.11 eV wider."]}, "run_times": {"this_property": ["Our DFT code, r²SCAN+U single point with Bader charges (10 atoms, 6×6×6 k-mesh, spin-polarised): 18 s on 4 vCPUs (AMD EPYC)."]}}